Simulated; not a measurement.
{"formula": "Mg2Ni5GeB2", "space_group": "P4/mbm", "property": "orbital make-up of the electronic states", "method": {"name": "r²SCAN, with Löwdin's projections of the states", "program": "our DFT code", "known_error": "In our tests on 61 crystals, our DFT code and VASP agreed within 0.05 eV on a centre and 1 point on a share nine times in ten, but another choice of orbitals often changes a share by 10 to 60% of itself, and typically moves a centre by 0.1 eV, or by 0.3 for an early metal's d and 0.7 for a metal's p."}, "notes": ["Our DFT code projects the states on free atoms' orbitals, made orthogonal by Löwdin's method, and our own script averages over energy, so counts and shares are approximate.", "A shell's centre is the mean energy of the middle 80% of its filled states, over all its element's atoms, and its marks are the means around their 10% and 90% points. Its count includes its share of the bonds, so a formally empty shell has one too.", "Energies are from the Fermi level, and states are counted down to −12 eV, or −17 for Ge 4s, Ge 4p and B 2p. A shell may have gaps between its marks, so its centre is a mean and needn't be a level. Weight in a distant band can pull a mark far out, and the centre too.", "Densities of states are of both spins, and are converged to about 5%, except beside narrow peaks and in dips. Those at the Fermi level are averaged over about 0.1 eV, so beside a steep edge they take in its tail.", "The rest of the states lies in shells that aren't named, such as most elements' outer s, or in no orbital, as between the atoms. Most metals' empty p shells aren't projected on, so their neighbours' counts and shares take in part of that weight."], "structure": {"cell": {"a": 8.64, "c": 2.924}, "sites": [["Mg", "4g", 0.1763, 0.6763, 0], ["Ni", "2c", 0, 0.5, 0.5], ["Ni", "8j", 0.0687, 0.2214, 0.5], ["Ge", "2a", 0, 0, 0], ["B", "4g", 0.3798, 0.8798, 0]], "relaxed_in": "r²SCAN", "starting_structure": "a calculated one from the Alexandria database"}, "values": {"filled_shells": {"Ni 3d": {"electrons_per_atom": 8.9, "centre_eV": -2.52, "lower_mark_eV": -4.5, "upper_mark_eV": -1.2}, "Ge 4s": {"electrons_per_atom": 1.5, "centre_eV": -9.72, "lower_mark_eV": -12.1, "upper_mark_eV": -4.8}, "Ge 4p": {"electrons_per_atom": 3.3, "centre_eV": -4.42, "lower_mark_eV": -7.9, "upper_mark_eV": -1.3}, "B 2p": {"electrons_per_atom": 2.9, "centre_eV": -4.65, "lower_mark_eV": -7.2, "upper_mark_eV": -1.5}}, "states_at_the_fermi_level_per_eV_per_atom": 0.5, "mean_states_per_eV_per_atom_in_ranges_from_the_fermi_level": {"−1.5 to 0 eV": 0.49, "−0.3 to 0 eV": 0.53, "0 to 0.3 eV": 0.42, "0 to 1.5 eV": 0.31}, "shares_at_the_fermi_level_percent": {"Ni 3d": 58, "B 2p": 17, "Ge 4p": 5, "Ge 4s": 1, "the rest": 18}, "states_at_the_fermi_level_per_eV_per_atom_of_its_element": {"Ni 3d": 0.58, "Ge 4s": 0.056, "Ge 4p": 0.26, "B 2p": 0.42}}, "ground_state": {"method": "r²SCAN", "program": "our DFT code", "energy_above_hull_meV_per_atom": 45, "magnetic_order": "none"}, "notes_on_the_results": {"notes": ["Within 1.5 eV of the Fermi level the density of states, per eV and atom and averaged over about 0.1 eV, is highest (1.22) at the lower end of that range. Within 1.5 eV of the Fermi level it is lowest (0.19) at +1.10 eV."]}, "run_times": {"this_property": ["Our DFT code, r²SCAN single point with density of states (20 atoms, 192 k-points, 1,408-point k-mesh for the density of states): 41 s on 16 vCPUs (Intel Xeon)."]}}